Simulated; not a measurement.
{"formula": "Na3BiSiO4(CO3)", "space_group": "P2_1/m", "property": "relaxed structure and formation energy", "method": {"name": "r²SCAN", "program": "dft", "known_error": "On oxides and halides in our tests, it missed measured formation enthalpies by 0.07 eV per atom and volumes by 1% on average. Its competing phases and elements may have used any of our builds. Put on one zero, their energies agreed within 0.13 meV per atom in nine of ten, but about one magnetic run in fifty ended in another state."}, "notes": ["A learned potential took the relaxation's first steps, and DFT finished it. No distortion of lower symmetry was looked for, except any that an order of spins or orbitals brings, so the crystal may be unstable against one.", "The values with spin–orbit coupling rest on a further run, with no atom moved. All the others leave it out. In our tests on four compounds of Pb, formation energies lay 0.12 eV per atom below measured enthalpies on average without the coupling, and 0.03 below with it.", "The hull is built from a list of measured and predicted phases of these elements, in the same method. Most of those were relaxed by a learned potential and then loosely by DFT, which in a few left the potential's cell as it was.", "Without spin–orbit coupling, which lowers free atoms of Tl, Pb, Bi and Po, the cohesive energy is too high.", "A label such as Na1 counts that element's sites, in the structure's order.", "Our list of phases has no other structure of this formula, so none was compared.", "The relaxed crystal is itself among the listed phases, one from the Materials Project.", "With spin–orbit coupling a gap in r²SCAN is usually too narrow, so it needn't be nearer the real one than the gap without."], "values": {"formation_energy_eV_per_atom": -2.056, "energy_above_hull_meV_per_atom": 13, "cohesive_energy_eV_per_atom": 4.95, "band_gap_eV": 3.77, "gap_is_direct": false, "least_direct_gap_eV": 3.96, "density_g_per_cm3": 4.2, "volume_Å3_per_atom": 13.09, "magnetic_order": "none", "formation_energy_with_spin_orbit_eV_per_atom": -2.017, "band_gap_with_spin_orbit_eV": 3.22, "least_direct_gap_with_spin_orbit_eV": 3.23, "dimensions_of_bonding": 3, "is_polar": false, "nearest_neighbours_Å": {"C–O": 1.28, "Si–O": 1.63, "Bi–O": 2.2, "Na–O": 2.32}, "neighbours": {"Na1": "6 O at 2.39 to 2.61 Å", "Na2": "7 O (6 at 2.32 to 2.61 and 1 at 2.95 Å) [distorted NaO₇ pentagonal bipyramid]", "Bi": "6 O at 2.20 to 2.67 Å [1 more O at 3.05 Å]", "Si": "4 O (2 at 1.63, 1 at 1.64 and 1 at 1.66 Å) [SiO₄ tetrahedron, angles 106 to 113°]", "C": "3 O (1 at 1.28, 1 at 1.29 and 1 at 1.30 Å)", "O1 and O3": "1 Si at 1.64 to 1.66 Å, 1 Bi at 2.20 to 2.28 Å and 2 Na at 2.37 to 2.53 Å", "O2 and O5": "1 C at 1.29 to 1.30 Å, 3 Na at 2.39 to 2.61 Å and 1 Bi at 2.51 to 2.67 Å", "O4": "1 C at 1.28 Å and 4 Na (2 at 2.32, 1 at 2.51 and 1 at 2.61 Å)", "O6": "1 Si at 1.63 Å, 1 Bi at 2.32 Å and 3 Na (1 at 2.37, 1 at 2.48 and 1 at 2.95 Å)"}, "shortest_distances_of_other_pairs_Å": {"Na–C": 2.88, "Na–Si": 2.98, "Bi–C": 2.98, "Na–Na": 3.28, "Bi–Si": 3.29, "Na–Bi": 3.29}, "lowest_mixture_of_other_formulas": [{"formula": "Na2CO3", "space_group": "C2/m", "share_of_atoms": 0.462, "formation_energy_eV_per_atom": -1.875, "structure_is_from": "the Materials Project"}, {"formula": "Na2SiO3", "space_group": "Cmc2_1", "share_of_atoms": 0.231, "formation_energy_eV_per_atom": -2.555, "structure_is_from": "the Materials Project"}, {"formula": "Bi4Si3O12", "space_group": "I-43d", "share_of_atoms": 0.228, "formation_energy_eV_per_atom": -2.179, "structure_is_from": "the Materials Project"}, {"formula": "Bi12SiO20", "space_group": "I23", "share_of_atoms": 0.079, "formation_energy_eV_per_atom": -1.469, "structure_is_from": "the Materials Project"}], "energy_above_that_mixture_meV_per_atom": 13}, "structure": {"cell": {"a": 5.114, "b": 7.078, "c": 9.404, "beta": 91.65}, "sites": [["Na", "2e", 0.2231, 0.25, 0.4133], ["Na", "4f", 0.2452, 0.507, 0.7481], ["Bi", "2e", 0.764, 0.25, 0.8703], ["Si", "2e", 0.2899, 0.25, 0.1001], ["C", "2e", 0.7308, 0.25, 0.5537], ["O", "2e", 0.1825, 0.25, 0.9314], ["O", "2e", 0.5115, 0.25, 0.618], ["O", "2e", 0.6099, 0.25, 0.0956], ["O", "2e", 0.7334, 0.25, 0.4174], ["O", "2e", 0.9505, 0.25, 0.6261], ["O", "4f", 0.1924, 0.0665, 0.1882]], "relaxed_in": "r²SCAN", "before_relaxation": {"source": "a calculated one from the Materials Project", "space_group": "P2_1/m", "cell": {"a": 5.243, "b": 7.192, "c": 9.474, "beta": 90.7}, "sites": [["Na", "2e", 0.2313, 0.25, 0.4129], ["Na", "4f", 0.2461, 0.5118, 0.7532], ["Bi", "2e", 0.771, 0.25, 0.8669], ["Si", "2e", 0.2915, 0.25, 0.0953], ["C", "2e", 0.7305, 0.25, 0.5524], ["O", "2e", 0.1896, 0.25, 0.9269], ["O", "2e", 0.5198, 0.25, 0.6246], ["O", "2e", 0.6074, 0.25, 0.0899], ["O", "2e", 0.7213, 0.25, 0.4159], ["O", "2e", 0.952, 0.25, 0.618], ["O", "4f", 0.1948, 0.0678, 0.1851]]}}, "notes_on_the_results": {"notes": ["Through its 6 O, Na1 shares edges with 6 Na, 1 Si and 2 C, and corners with 2 Na (Na–O–Na 178°) and 4 Bi. Through its 7 O, Na2 shares faces with 1 Na and 1 Bi, edges with 4 Na, 1 Bi and 1 Si, and corners with 2 Na, 1 Bi, 2 Si and 3 C. Through its 6 O, Bi shares faces with 2 Na, edges with 2 Na and 1 C, and corners with 6 Na and 4 Si. Through its 4 O, Si shares edges with 3 Na, and corners with 4 Na and 4 Bi. Through its 3 O, C shares edges with 2 Na and 1 Bi, and corners with 6 Na.", "The formation energy is relative to bcc Na, rhombohedral Bi, diamond Si, graphite and O₂ molecules.", "No moments survive from a start with parallel spins.", "The band gap is indirect, from a point near k = (0.5, 0.47, −0.44) to the zone-boundary point k = (0.5, 0, 0). The least direct gap lies at a point near k = (0.5, 0.47, −0.44). Here k is in the reciprocal axes of the conventional cell.", "Without spin–orbit coupling, a wide gap in r²SCAN of an oxide of Bi is typically within about 10% of the measured edge of absorption."]}, "run_times": {"relaxation_and_ground_state": ["The learned potential PET-MAD, first guess at the structure, which DFT may not use (26 atoms): 24 s on 4 vCPUs (AMD EPYC).", "r²SCAN single point, 3 runs (26 atoms): from 6 s (24 k-points) to 31 s (120 k-points) on 4 vCPUs, summing to 52 s.", "r²SCAN relaxation (26 atoms, 36 k-points, 6 steps): 36 s on 4 vCPUs (Intel Xeon 6975P-C).", "r²SCAN single point with band energies (26 atoms, 36 k-points, bands at 78 k-points): 13 s on 16 vCPUs (AMD EPYC).", "r²SCAN single point with band energies, 2 runs (26 atoms, 36 k-points): 10 s (bands at 10 k-points) and 20 s (bands at 8 k-points) on 4 vCPUs.", "r²SCAN+SOC single point with band energies, 2 runs (26 atoms, 24 k-points): 3 s (bands at 14 k-points) and 3 s (with a search for the band edges over many further k-points) on one H100 GPU.", "Together these used 13 vCPU-minutes and 6 s of an H100."]}}